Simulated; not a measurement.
{"formula": "La2MgCo", "space_group": "C2/m", "property": "electric field gradients and quadrupole couplings", "method": {"name": "r²SCAN", "program": "dft", "known_error": "In our tests on 74 crystals, 83 quadrupole couplings of various elements lay typically 10% from the measured ones, and within 25% four times in five, though small ones can be far off."}, "notes": ["The gradients are for atoms at rest. Vzz is the tensor's principal value of largest size. A coupling is the size of eQVzz/h, for the isotope's tabulated quadrupole moment Q (Stone, IAEA, INDC(NDS)-0833, 2021). A site's number counts its element's sites in the structure's order.", "The remaining notes are on the crystal's structure and ground state.", "r²SCAN puts the magnetic metals Cr, Fe and Co too low in energy beside many of their compounds, so one that has been made can seem unstable, most of all where that element is among its competing phases."], "caution": "Some of these results are doubtful; see the notes after them.", "structure": {"cell": {"a": 17.212, "b": 3.813, "c": 7.38, "beta": 113.1}, "sites": [["La", "4i", 0.137, 0, 0.1162], ["La", "4i", 0.1616, 0, 0.6527], ["Mg", "4i", 0.4892, 0, 0.2682], ["Co", "4i", 0.3144, 0, 0.0755]], "relaxed_in": "r²SCAN", "starting_structure": "a calculated one from the Alexandria database"}, "values": {"sites": {"La1": {"Vzz_1e21_V_per_m2": -7.17, "asymmetry": 0.17, "isotope": "139La", "quadrupole_coupling_size_MHz": 35.7, "highest_NQR_line_MHz": 7.63}, "La2": {"Vzz_1e21_V_per_m2": -5.42, "asymmetry": 0.33, "isotope": "139La", "quadrupole_coupling_size_MHz": 27.0, "highest_NQR_line_MHz": 5.72}, "Mg": {"Vzz_1e21_V_per_m2": -1.53, "asymmetry": 0.02, "isotope": "25Mg", "quadrupole_coupling_size_MHz": 7.37, "highest_NQR_line_MHz": 2.21}, "Co": {"Vzz_1e21_V_per_m2": -8.46, "asymmetry": 0.47, "Vzz_axis": "towards a neighbouring Mg", "isotope": "59Co", "quadrupole_coupling_size_MHz": 85.9, "highest_NQR_line_MHz": 18.0}}}, "ground_state": {"method": "r²SCAN", "program": "dft", "energy_above_hull_meV_per_atom": 76, "magnetic_order": "none"}, "notes_on_the_results": {"notes": ["By Löwdin's projections, Co's d orbitals hold 8.01 electrons, and dxy + dx²−y² − (dxz + dyz)/2 − dz² is +0.01, with z along the axis of Vzz. These counts move charge from anions to cations, so they compare only between sites with like neighbours, and to about 0.03 electron. A positive imbalance makes Vzz more positive, but uneven p orbitals, which aren't counted, often outweigh it.", "At La1, La2 and Mg, a coarser mesh of k-points may change the gradient by up to a quarter, or by 0.04 × 10²¹ V/m² where it is small.", "The remaining notes are on the crystal's structure and ground state.", "Started from a learned potential's guess instead, DFT relaxes the crystal into another form, with space group C2/m and 28.38 Å³ per atom, which is 24 meV per atom lower.", "Another structure of this formula, one from Alexandria in space group C2/m too, with much the same sites, lies 23 meV per atom below the crystal."]}, "run_times": {"this_property": ["r²SCAN single point with electric field gradients, 2 runs (8 atoms): 25 s (972 k-points) and 49 s (2,112 k-points) on 16 vCPUs (AMD EPYC).", "r²SCAN single point (8 atoms, 450 k-points): 21 s on 16 vCPUs (AMD EPYC).", "Together these used 25 vCPU-minutes."]}}